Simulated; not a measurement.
{"formula": "TbNiSb2", "space_group": "P4/nmm", "property": "Bader charges", "method": {"name": "r²SCAN, with Bader's analysis of the density", "program": "our DFT code", "known_error": "In our tests on ten compounds of lanthanides with 4f in the core, our DFT code's charge on the lanthanide was 0.03 to 0.08 e higher than VASP's, and no other element's differed by more."}, "notes": ["A Bader charge is not an oxidation state: in a salt it's usually smaller, and in an alloy it also counts how the atoms share the space.", "Our own script averages the atoms' charges, and gives any maximum of the density on a bond between two like atoms of a non-metal or metalloid to those atoms.", "Electrons between the atoms, as in an electride, count as an atom's unless the density has a maximum there.", "The values leave out spin–orbit coupling.", "The remaining notes are on the crystal's structure and ground state.", "Tb is calculated as trivalent, with its 4f electrons held in the core, so their moment and levels are left out. Its PAW file is pslibrary's, regenerated with an added f projector that was set by agreement with VASP.", "The ground state's values with spin–orbit coupling are our DFT code's without it, plus the changes that VASP finds in r²SCAN, since our DFT code can't add it with our PAW files that hold 4f electrons in the core."], "values": {"mean_charges_e": {"Tb": 1.58, "Ni": -0.38, "Sb": -0.6}, "mean_basin_volumes_Å3": {"Tb": 17.6, "Ni": 14.3, "Sb": 28.5}}, "structure": {"origin_choice": 2, "cell": {"a": 4.337, "c": 9.461}, "sites": [["Tb", "2c", 0.25, 0.25, 0.2389], ["Ni", "2a", 0.75, 0.25, 0], ["Sb", "2b", 0.75, 0.25, 0.5], ["Sb", "2c", 0.25, 0.25, 0.8629]], "relaxed_in": "r²SCAN", "starting_structure": "a calculated one from the Materials Project"}, "ground_state": {"method": "r²SCAN", "program": "our DFT code", "energy_above_hull_meV_per_atom": 58, "magnetic_order_without_4f_moments": "none"}, "run_times": {"this_property": ["Our DFT code, r²SCAN single point with Bader charges (8 atoms, 486 k-points): 28 s on 4 vCPUs (AMD EPYC)."]}}